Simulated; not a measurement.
{"material": "amorphous Hf₀.₉La₀.₁O₁.₆₇N₀.₁₉ on 3C-SiC", "family": "amorphous insulators on silicon, germanium and other cubic channels", "design": {"channel": "3C-SiC", "host": "Hf", "guest": "La", "share": 0.1, "nitrogen": 0.1}, "what": "one periodic stack of amorphous Hf₀.₉La₀.₁O₁.₆₇N₀.₁₉ and 3C-SiC(001), with two interfaces", "formula": "Hf25La3C60N7O64Si70", "method": "A stack is periodic, with two abrupt interfaces on 3C-SiC(001), and has no native oxide, interlayer, hydrogen or fixed charge. Both of the channel's faces end in Si. The insulator has just enough extra anions to take the electrons of the faces' cut bonds. The insulator was melted and quenched between the faces by the learned potential PET-MAD, with every mass set to 25 u, under restraints that keep the channel whole, its back bonds free of anions, the anions apart and the film unpolarised. Then r²SCAN relaxed it for up to about eight steps at one k-point, with the channel's inner planes held, and lined up the two sides by the potentials at their atoms. The insulator's edges are medians over 6 cells of the glass alone, which PET-MAD quenched and r²SCAN relaxed. They are from PBE0 with 1/ε∞ of exact exchange, in one snapshot of PET-MAD's zero-point and 300 K vibrations. The channel's edges are HSE06's at r²SCAN's lattice, with the valence edge raised as spin–orbit coupling raises r²SCAN's. The code is our DFT code, but for the channel's lattice and spin–orbit shift and the glass's ε∞, which are VASP's.", "check_against_measurements": {"summary": "This method failed its check, against internal photoemission from one group on 12 channels and photoemission from seven groups on silicon. Between channels, a change in the insulator's conduction edge over the channel's valence edge was 0.68 eV off (root mean square), where 0.5 was allowed and predicting no change gives 0.70. A change of insulator was 0.69 eV off for electrons, against 0.64, and 0.87 for holes, against 0.92. Without silica, both were about twice as far off as predicting no change. Against internal photoemission, the conduction edges of insulators other than silica lay 0.5 eV too low on silicon, on average, and 0.5 eV too high on germanium. Barriers for holes were 0.7 eV too high on average, and Al₂O₃'s and HfO₂'s on silicon 0.9 to 2.3 eV too high. Nine of the alloy channels weren't compared, SiGe among them. The channel's gap, which the barrier for electrons subtracts, is unchecked, as are the density, the permittivity and the bonds.", "properties": {}}, "caveats": ["The potential feels no long-range field, and it sets where the ions near the interface end up, and so the interface's dipole. Melting eight pairs again in r²SCAN moved their mean barriers by up to 0.7 eV, and the standard errors leave that out.", "A stack has a gap if r²SCAN gives it over 0.3 eV at its one k-point. The others are averaged in, and the mean is unsound if they are the majority.", "By our own rule, a cell is partly crystallised if its cations' strongest Bragg peak is over half a perfect crystal's. Glassy ones have 0.15 to 0.4 of it, and some lie between.", "The hybrid's gaps of these glasses can miss those of real films by about 2 eV either way. Silica's is 9.9 eV against a measured 8.9 (Afanas'ev and Stesmans, 2000)."], "this_stack": {"electron_barrier_ev": 1.862, "hole_barrier_ev": 1.019, "r2scan_gap_at_one_k_point_ev": 2.581}, "mean_of_all_stacks": {"electron_barrier_ev": 2.077, "hole_barrier_ev": 0.805, "percent_with_a_gap": 100.0}, "partly_crystallised": false, "strongest_bragg_peak_of_the_cations": 0.407, "mean_atom_of_the_channel_faces": {"bonds_to_insulator_anions": 2.0, "bonds_to_insulator_cations": 0.0, "bonds_along_the_face": 0.0, "share_with_under_four_bonds": 0.0}, "largest_force_left_ev_angstrom": 0.287, "quench_ps": 14.1, "structure_from_learned_potential": {"lattice_angstrom": [[8.708, 4.354, 0.0], [-4.354, 8.708, 0.0], [0.0, 0.0, 29.875]], "sites_fractional": [["Si", 0.9951, 0.9985, 0.4352], ["Si", 0.2818, 0.0926, 0.4342], ["Si", 0.2149, 0.4032, 0.4334], ["Si", 0.4996, 0.5011, 0.4353], ["Si", 0.4237, 0.8184, 0.4423], ["Si", 0.7107, 0.9036, 0.4345], ["Si", 0.5661, 0.1887, 0.4432], ["Si", 0.9249, 0.3171, 0.4399], ["Si", 0.7824, 0.5951, 0.4336], ["Si", 0.0695, 0.676, 0.4408], ["C", 0.2493, 0.2482, 0.3989], ["C", 0.3496, 0.9472, 0.4008], ["C", 0.447, 0.6566, 0.4035], ["C", 0.5468, 0.3446, 0.403], ["C", 0.6464, 0.0554, 0.4027], ["C", 0.7476, 0.7504, 0.3987], ["C", 0.8491, 0.4474, 0.4003], ["C", 0.9484, 0.1553, 0.4028], ["C", 0.0488, 0.8418, 0.4034], ["C", 0.1483, 0.5501, 0.4002], ["Si", 0.0978, 0.2008, 0.3637], ["Si", 0.1995, 0.8944, 0.3654], ["Si", 0.2988, 0.6047, 0.3652], ["Si", 0.4003, 0.298, 0.3637], ["Si", 0.499, 0.0007, 0.3643], ["Si", 0.5969, 0.7015, 0.364], ["Si", 0.6985, 0.3949, 0.3651], ["Si", 0.7972, 0.1047, 0.3656], ["Si", 0.8998, 0.7981, 0.364], ["Si", 0.9988, 0.4992, 0.3633], ["C", 0.15, 0.05, 0.3279], ["C", 0.45, 0.15, 0.3279], ["C", 0.35, 0.45, 0.3279], ["C", 0.65, 0.55, 0.3279], ["C", 0.55, 0.85, 0.3279], ["C", 0.85, 0.95, 0.3279], ["C", 0.75, 0.25, 0.3279], ["C", 0.05, 0.35, 0.3279], ["C", 0.95, 0.65, 0.3279], ["C", 0.25, 0.75, 0.3279], ["Si", 0.0, 0.0, 0.2915], ["Si", 0.3, 0.1, 0.2915], ["Si", 0.2, 0.4, 0.2915], ["Si", 0.5, 0.5, 0.2915], ["Si", 0.4, 0.8, 0.2915], ["Si", 0.7, 0.9, 0.2915], ["Si", 0.6, 0.2, 0.2915], ["Si", 0.9, 0.3, 0.2915], ["Si", 0.8, 0.6, 0.2915], ["Si", 0.1, 0.7, 0.2915], ["C", 0.25, 0.25, 0.255], ["C", 0.35, 0.95, 0.255], ["C", 0.45, 0.65, 0.255], ["C", 0.55, 0.35, 0.255], ["C", 0.65, 0.05, 0.255], ["C", 0.75, 0.75, 0.255], ["C", 0.85, 0.45, 0.255], ["C", 0.95, 0.15, 0.255], ["C", 0.05, 0.85, 0.255], ["C", 0.15, 0.55, 0.255], ["Si", 0.1, 0.2, 0.2186], ["Si", 0.2, 0.9, 0.2186], ["Si", 0.3, 0.6, 0.2186], ["Si", 0.4, 0.3, 0.2186], ["Si", 0.5, 1.0, 0.2186], ["Si", 0.6, 0.7, 0.2186], ["Si", 0.7, 0.4, 0.2186], ["Si", 0.8, 0.1, 0.2186], ["Si", 0.9, 0.8, 0.2186], ["Si", 1.0, 0.5, 0.2186], ["C", 0.15, 0.05, 0.1822], ["C", 0.45, 0.15, 0.1822], ["C", 0.35, 0.45, 0.1822], ["C", 0.65, 0.55, 0.1822], ["C", 0.55, 0.85, 0.1822], ["C", 0.85, 0.95, 0.1822], ["C", 0.75, 0.25, 0.1822], ["C", 0.05, 0.35, 0.1822], ["C", 0.95, 0.65, 0.1822], ["C", 0.25, 0.75, 0.1822], ["Si", 0.0, 0.0, 0.1457], ["Si", 0.3, 0.1, 0.1457], ["Si", 0.2, 0.4, 0.1457], ["Si", 0.5, 0.5, 0.1457], ["Si", 0.4, 0.8, 0.1457], ["Si", 0.7, 0.9, 0.1457], ["Si", 0.6, 0.2, 0.1457], ["Si", 0.9, 0.3, 0.1457], ["Si", 0.8, 0.6, 0.1457], ["Si", 0.1, 0.7, 0.1457], ["C", 0.25, 0.25, 0.1093], ["C", 0.35, 0.95, 0.1093], ["C", 0.45, 0.65, 0.1093], ["C", 0.55, 0.35, 0.1093], ["C", 0.65, 0.05, 0.1093], ["C", 0.75, 0.75, 0.1093], ["C", 0.85, 0.45, 0.1093], ["C", 0.95, 0.15, 0.1093], ["C", 0.05, 0.85, 0.1093], ["C", 0.15, 0.55, 0.1093], ["Si", 0.0948, 0.2002, 0.0723], ["Si", 0.201, 0.9002, 0.0722], ["Si", 0.3049, 0.6008, 0.0718], ["Si", 0.3996, 0.2981, 0.0738], ["Si", 0.4981, 0.0009, 0.0735], ["Si", 0.5931, 0.7023, 0.0715], ["Si", 0.6971, 0.4023, 0.0735], ["Si", 0.8041, 0.1014, 0.0723], ["Si", 0.9011, 0.8031, 0.0734], ["Si", 0.9985, 0.5012, 0.0739], ["C", 0.1442, 0.0511, 0.0358], ["C", 0.4467, 0.1487, 0.037], ["C", 0.3503, 0.4451, 0.0368], ["C", 0.6406, 0.5512, 0.0346], ["C", 0.5452, 0.8565, 0.0352], ["C", 0.8556, 0.9517, 0.0336], ["C", 0.7498, 0.2528, 0.0381], ["C", 0.0426, 0.3524, 0.0357], ["C", 0.9497, 0.6528, 0.0386], ["C", 0.259, 0.7506, 0.0337], ["Si", 0.0136, 0.9744, 0.9954], ["Si", 0.2904, 0.1144, 0.0006], ["Si", 0.1965, 0.4017, 0.0023], ["Si", 0.5002, 0.4645, 0.9979], ["Si", 0.3947, 0.8416, 0.9933], ["Si", 0.699, 0.9021, 0.0015], ["Si", 0.6049, 0.1861, 0.0034], ["Si", 0.8812, 0.3332, 0.0006], ["Si", 0.7943, 0.6166, 0.0036], ["Si", 0.1049, 0.6865, 0.0034], ["O", 0.0803, 0.355, 0.4606], ["O", 0.5258, 0.4984, 0.6456], ["N", 0.6812, 0.2593, 0.6196], ["Hf", 0.5749, 0.2562, 0.7542], ["Hf", 0.9578, 0.3135, 0.5461], ["Hf", 0.2756, 0.8889, 0.6248], ["O", 0.4719, 0.7962, 0.638], ["O", 0.5503, 0.8464, 0.729], ["O", 0.0607, 0.8207, 0.9741], ["O", 0.2776, 0.3695, 0.6308], ["O", 0.5841, 0.9677, 0.5625], ["N", 0.2284, 0.7143, 0.5832], ["O", 0.3154, 0.9681, 0.8527], ["O", 0.9295, 0.3822, 0.863], ["O", 0.5302, 0.6446, 0.5509], ["O", 0.8759, 0.2462, 0.9558], ["Hf", 0.2461, 0.1918, 0.5867], ["Hf", 0.2414, 0.0955, 0.8074], ["O", 0.8434, 0.4822, 0.9764], ["O", 0.0193, 0.0412, 0.9447], ["O", 0.876, 0.4597, 0.5809], ["Hf", 0.966, 0.0051, 0.5916], ["O", 0.919, 0.8046, 0.7206], ["Hf", 0.6344, 0.1574, 0.5564], ["O", 0.6857, 0.5663, 0.8881], ["Hf", 0.4055, 0.0068, 0.7133], ["O", 0.4126, 0.1412, 0.4633], ["O", 0.9154, 0.6414, 0.462], ["Hf", 0.7357, 0.4625, 0.6357], ["N", 0.8431, 0.6053, 0.7953], ["La", 0.9976, 0.6577, 0.6142], ["O", 0.5778, 0.8554, 0.4631], ["O", 0.6332, 0.2069, 0.4917], ["O", 0.9187, 0.4786, 0.6695], ["Hf", 0.8389, 0.4735, 0.7332], ["La", 0.1395, 0.2834, 0.6881], ["O", 0.6424, 0.5476, 0.4614], ["O", 0.2403, 0.2599, 0.9749], ["Hf", 0.0785, 0.9334, 0.7133], ["O", 0.7996, 0.9797, 0.6313], ["O", 0.1621, 0.3386, 0.5451], ["Hf", 0.7638, 0.1297, 0.6739], ["O", 0.8549, 0.3281, 0.4882], ["O", 0.2588, 0.3247, 0.8102], ["Hf", 0.0606, 0.3885, 0.8085], ["Hf", 0.3591, 0.5137, 0.8001], ["O", 0.6533, 0.0464, 0.9754], ["O", 0.3766, 0.5994, 0.7422], ["Hf", 0.0212, 0.7555, 0.8172], ["O", 0.2734, 0.8493, 0.6957], ["O", 0.7546, 0.671, 0.6173], ["O", 0.1389, 0.0436, 0.463], ["O", 0.2193, 0.0888, 0.7352], ["Hf", 0.4985, 0.6617, 0.6939], ["O", 0.148, 0.6579, 0.4876], ["O", 0.8521, 0.1321, 0.5513], ["O", 0.0386, 0.1766, 0.7971], ["O", 0.4367, 0.5214, 0.9516], ["O", 0.9719, 0.8291, 0.556], ["O", 0.0708, 0.8159, 0.8763], ["O", 0.4462, 0.2559, 0.5725], ["N", 0.1929, 0.9994, 0.5682], ["Hf", 0.9472, 0.1933, 0.8985], ["Hf", 0.6086, 0.7818, 0.5879], ["O", 0.467, 0.7862, 0.9476], ["O", 0.3559, 0.4511, 0.4638], ["O", 0.0391, 0.2023, 0.6107], ["Hf", 0.7477, 0.4659, 0.8351], ["O", 0.1485, 0.5448, 0.9759], ["O", 0.443, 0.1055, 0.776], ["O", 0.0412, 0.423, 0.7443], ["Hf", 0.1745, 0.8236, 0.5292], ["Hf", 0.7444, 0.7817, 0.7518], ["O", 0.8526, 0.9514, 0.4619], ["O", 0.8008, 0.1253, 0.8602], ["O", 0.1204, 0.8996, 0.7828], ["O", 0.7964, 0.3185, 0.7847], ["O", 0.3364, 0.8335, 0.487], ["O", 0.5527, 0.4112, 0.8035], ["O", 0.961, 0.1056, 0.7015], ["O", 0.4211, 0.3222, 0.7154], ["O", 0.4071, 0.6322, 0.8501], ["Hf", 0.1927, 0.9568, 0.9052], ["O", 0.1486, 0.5803, 0.8133], ["N", 0.3254, 0.0952, 0.6476], ["La", 0.3493, 0.5107, 0.5551], ["O", 0.0689, 0.8875, 0.6443], ["O", 0.5625, 0.3218, 0.9754], ["Hf", 0.471, 0.2847, 0.6489], ["O", 0.7192, 0.0857, 0.7475], ["O", 0.8455, 0.8864, 0.8047], ["Hf", 0.5085, 0.6395, 0.9056], ["O", 0.7471, 0.7568, 0.9753], ["N", 0.3162, 0.9802, 0.966], ["O", 0.1347, 0.1361, 0.8752], ["O", 0.5602, 0.1172, 0.6865], ["Hf", 0.8523, 0.0943, 0.7975], ["N", 0.6911, 0.6137, 0.7136], ["O", 0.7125, 0.334, 0.7026]]}, "structure_after_r2scan": {"lattice_angstrom": [[8.708, 4.354, 0.0], [-4.354, 8.708, 0.0], [0.0, 0.0, 29.875]], "sites_fractional": [["Si", 0.9995, 0.9989, 0.4355], ["Si", 0.288, 0.094, 0.4345], ["Si", 0.2175, 0.4052, 0.4348], ["Si", 0.5013, 0.5005, 0.434], ["Si", 0.43, 0.8145, 0.4405], ["Si", 0.7145, 0.9043, 0.4335], ["Si", 0.5735, 0.1849, 0.4411], ["Si", 0.9215, 0.3179, 0.442], ["Si", 0.7833, 0.5965, 0.4336], ["Si", 0.0704, 0.6806, 0.4412], ["C", 0.2498, 0.2499, 0.3998], ["C", 0.3518, 0.9471, 0.4009], ["C", 0.45, 0.6556, 0.402], ["C", 0.549, 0.3434, 0.4024], ["C", 0.6489, 0.0535, 0.4009], ["C", 0.7496, 0.7501, 0.3983], ["C", 0.8495, 0.4466, 0.4012], ["C", 0.9497, 0.1573, 0.404], ["C", 0.0505, 0.8433, 0.4032], ["C", 0.1486, 0.5504, 0.4012], ["Si", 0.0987, 0.2021, 0.3645], ["Si", 0.2009, 0.8951, 0.3655], ["Si", 0.2991, 0.6044, 0.3652], ["Si", 0.4008, 0.2981, 0.364], ["Si", 0.5002, 0.0002, 0.3641], ["Si", 0.5988, 0.7017, 0.3636], ["Si", 0.6995, 0.3949, 0.3651], ["Si", 0.7991, 0.1049, 0.3655], ["Si", 0.9014, 0.7983, 0.364], ["Si", 0.9997, 0.4991, 0.3641], ["C", 0.15, 0.05, 0.3279], ["C", 0.45, 0.15, 0.3279], ["C", 0.35, 0.45, 0.3279], ["C", 0.65, 0.55, 0.3279], ["C", 0.55, 0.85, 0.3279], ["C", 0.85, 0.95, 0.3279], ["C", 0.75, 0.25, 0.3279], ["C", 0.05, 0.35, 0.3279], ["C", 0.95, 0.65, 0.3279], ["C", 0.25, 0.75, 0.3279], ["Si", 0.0, 0.0, 0.2915], ["Si", 0.3, 0.1, 0.2915], ["Si", 0.2, 0.4, 0.2915], ["Si", 0.5, 0.5, 0.2915], ["Si", 0.4, 0.8, 0.2915], ["Si", 0.7, 0.9, 0.2915], ["Si", 0.6, 0.2, 0.2915], ["Si", 0.9, 0.3, 0.2915], ["Si", 0.8, 0.6, 0.2915], ["Si", 0.1, 0.7, 0.2915], ["C", 0.25, 0.25, 0.255], ["C", 0.35, 0.95, 0.255], ["C", 0.45, 0.65, 0.255], ["C", 0.55, 0.35, 0.255], ["C", 0.65, 0.05, 0.255], ["C", 0.75, 0.75, 0.255], ["C", 0.85, 0.45, 0.255], ["C", 0.95, 0.15, 0.255], ["C", 0.05, 0.85, 0.255], ["C", 0.15, 0.55, 0.255], ["Si", 0.1, 0.2, 0.2186], ["Si", 0.2, 0.9, 0.2186], ["Si", 0.3, 0.6, 0.2186], ["Si", 0.4, 0.3, 0.2186], ["Si", 0.5, 1.0, 0.2186], ["Si", 0.6, 0.7, 0.2186], ["Si", 0.7, 0.4, 0.2186], ["Si", 0.8, 0.1, 0.2186], ["Si", 0.9, 0.8, 0.2186], ["Si", 1.0, 0.5, 0.2186], ["C", 0.15, 0.05, 0.1822], ["C", 0.45, 0.15, 0.1822], ["C", 0.35, 0.45, 0.1822], ["C", 0.65, 0.55, 0.1822], ["C", 0.55, 0.85, 0.1822], ["C", 0.85, 0.95, 0.1822], ["C", 0.75, 0.25, 0.1822], ["C", 0.05, 0.35, 0.1822], ["C", 0.95, 0.65, 0.1822], ["C", 0.25, 0.75, 0.1822], ["Si", 0.0, 0.0, 0.1457], ["Si", 0.3, 0.1, 0.1457], ["Si", 0.2, 0.4, 0.1457], ["Si", 0.5, 0.5, 0.1457], ["Si", 0.4, 0.8, 0.1457], ["Si", 0.7, 0.9, 0.1457], ["Si", 0.6, 0.2, 0.1457], ["Si", 0.9, 0.3, 0.1457], ["Si", 0.8, 0.6, 0.1457], ["Si", 0.1, 0.7, 0.1457], ["C", 0.25, 0.25, 0.1093], ["C", 0.35, 0.95, 0.1093], ["C", 0.45, 0.65, 0.1093], ["C", 0.55, 0.35, 0.1093], ["C", 0.65, 0.05, 0.1093], ["C", 0.75, 0.75, 0.1093], ["C", 0.85, 0.45, 0.1093], ["C", 0.95, 0.15, 0.1093], ["C", 0.05, 0.85, 0.1093], ["C", 0.15, 0.55, 0.1093], ["Si", 0.0953, 0.1995, 0.0722], ["Si", 0.2015, 0.8999, 0.0719], ["Si", 0.3058, 0.6012, 0.0713], ["Si", 0.4009, 0.2996, 0.0735], ["Si", 0.4987, 0.9998, 0.0735], ["Si", 0.5946, 0.7004, 0.0718], ["Si", 0.6986, 0.4002, 0.0733], ["Si", 0.805, 0.0997, 0.0718], ["Si", 0.9022, 0.8021, 0.0728], ["Si", 0.9985, 0.5, 0.0738], ["C", 0.1455, 0.0507, 0.036], ["C", 0.4489, 0.1491, 0.0381], ["C", 0.3541, 0.4476, 0.0353], ["C", 0.6438, 0.5492, 0.0353], ["C", 0.5473, 0.8537, 0.0354], ["C", 0.858, 0.9498, 0.0325], ["C", 0.7516, 0.2504, 0.0375], ["C", 0.0441, 0.3517, 0.0359], ["C", 0.9502, 0.6508, 0.0383], ["C", 0.2593, 0.7506, 0.0335], ["Si", 0.0201, 0.9729, 0.9939], ["Si", 0.2934, 0.1163, 0.0024], ["Si", 0.198, 0.4018, 0.0027], ["Si", 0.5086, 0.4652, 0.9969], ["Si", 0.3981, 0.839, 0.9933], ["Si", 0.6998, 0.9003, 0.0015], ["Si", 0.6052, 0.1835, 0.0037], ["Si", 0.8848, 0.3277, 0.9998], ["Si", 0.796, 0.6118, 0.0037], ["Si", 0.1056, 0.6853, 0.003], ["O", 0.0831, 0.3578, 0.4646], ["O", 0.5974, 0.4917, 0.6439], ["N", 0.7587, 0.256, 0.6193], ["Hf", 0.6384, 0.2602, 0.7531], ["Hf", 0.0218, 0.3356, 0.5387], ["Hf", 0.3485, 0.8869, 0.6239], ["O", 0.5483, 0.7965, 0.6359], ["O", 0.6361, 0.8413, 0.726], ["O", 0.0565, 0.8165, 0.9742], ["O", 0.3533, 0.3661, 0.6293], ["O", 0.6801, 0.98, 0.5615], ["N", 0.281, 0.7059, 0.5868], ["O", 0.3781, 0.9852, 0.8563], ["O", 0.9961, 0.3885, 0.8658], ["O", 0.6034, 0.6581, 0.553], ["O", 0.8903, 0.2403, 0.955], ["Hf", 0.3122, 0.1891, 0.5851], ["Hf", 0.3274, 0.0978, 0.8048], ["O", 0.8424, 0.4769, 0.9764], ["O", 0.044, 0.0392, 0.9438], ["O", 0.9514, 0.4624, 0.5824], ["Hf", 0.036, 0.0161, 0.5945], ["O", 0.0108, 0.7638, 0.7133], ["Hf", 0.7132, 0.1696, 0.551], ["O", 0.749, 0.5803, 0.8872], ["Hf", 0.4853, 0.9975, 0.7107], ["O", 0.421, 0.1427, 0.463], ["O", 0.916, 0.6424, 0.4617], ["Hf", 0.8119, 0.4563, 0.6374], ["N", 0.9118, 0.6164, 0.7951], ["La", 0.0567, 0.6762, 0.6292], ["O", 0.582, 0.8567, 0.4615], ["O", 0.6592, 0.1894, 0.4863], ["O", 0.9995, 0.4661, 0.6706], ["Hf", 0.9236, 0.4719, 0.7346], ["La", 0.2234, 0.2818, 0.6899], ["O", 0.6427, 0.5468, 0.4608], ["O", 0.2428, 0.2602, 0.9757], ["Hf", 0.155, 0.9207, 0.7169], ["O", 0.8763, 0.9768, 0.6359], ["O", 0.2268, 0.3339, 0.5437], ["Hf", 0.8381, 0.1299, 0.6771], ["O", 0.8625, 0.3346, 0.4927], ["O", 0.3425, 0.3208, 0.8116], ["Hf", 0.1354, 0.3775, 0.8117], ["Hf", 0.4325, 0.5159, 0.8026], ["O", 0.6528, 0.0436, 0.9755], ["O", 0.4618, 0.5922, 0.7435], ["Hf", 0.1024, 0.7494, 0.8165], ["O", 0.3536, 0.839, 0.6941], ["O", 0.8202, 0.6675, 0.6214], ["O", 0.1448, 0.0447, 0.4625], ["O", 0.2983, 0.0784, 0.7325], ["Hf", 0.5761, 0.6563, 0.6928], ["O", 0.145, 0.6672, 0.4883], ["O", 0.9367, 0.1492, 0.5514], ["O", 0.1296, 0.1725, 0.7947], ["O", 0.4825, 0.5306, 0.9481], ["O", 0.0163, 0.8311, 0.5638], ["O", 0.1302, 0.822, 0.875], ["O", 0.5217, 0.2539, 0.5719], ["N", 0.2527, 0.9949, 0.5672], ["Hf", 0.9907, 0.1979, 0.9], ["Hf", 0.6943, 0.7908, 0.5882], ["O", 0.4591, 0.7866, 0.9455], ["O", 0.3598, 0.4543, 0.4626], ["O", 0.1239, 0.1932, 0.6201], ["Hf", 0.8192, 0.4767, 0.8365], ["O", 0.1512, 0.5436, 0.9757], ["O", 0.5182, 0.0999, 0.7743], ["O", 0.1279, 0.4254, 0.7472], ["Hf", 0.2073, 0.8093, 0.5337], ["Hf", 0.8303, 0.7717, 0.7476], ["O", 0.8558, 0.951, 0.4614], ["O", 0.8735, 0.1204, 0.8543], ["O", 0.2206, 0.8769, 0.782], ["O", 0.9014, 0.3296, 0.7869], ["O", 0.3522, 0.8132, 0.4868], ["O", 0.6329, 0.4099, 0.8029], ["O", 0.0233, 0.0869, 0.7134], ["O", 0.4866, 0.3112, 0.7123], ["O", 0.4871, 0.6368, 0.8511], ["Hf", 0.2402, 0.9707, 0.9044], ["O", 0.2246, 0.572, 0.8166], ["N", 0.4078, 0.0884, 0.644], ["La", 0.4273, 0.5178, 0.5656], ["O", 0.1474, 0.9039, 0.6474], ["O", 0.5608, 0.317, 0.9756], ["Hf", 0.5474, 0.2718, 0.6451], ["O", 0.7814, 0.1017, 0.7495], ["O", 0.9499, 0.8946, 0.7911], ["Hf", 0.5722, 0.6585, 0.909], ["O", 0.7402, 0.7506, 0.9734], ["N", 0.3288, 0.9844, 0.9687], ["O", 0.1807, 0.1516, 0.8796], ["O", 0.6369, 0.1127, 0.6848], ["Hf", 0.9358, 0.1013, 0.7914], ["N", 0.7665, 0.6029, 0.7123], ["O", 0.7903, 0.3326, 0.7043]]}, "definitions": "The barrier for holes is the channel's valence edge less the insulator's, and that for electrons is the insulator's conduction edge less the channel's. By our own rule, the glass's valence edge passes over one filled level for every 20 anions, which in oxides usually puts it 0.2 to 0.7 eV under the highest, and with nitrogen can put it further. Its conduction edge passes over up to as many empty levels that are spread over fewer than ten atoms.", "run_times": ["r²SCAN and HSE06 on the channel's crystal in our DFT code (8 atoms): 9 s on 16 vCPUs (AMD EPYC).", "melt, quench and vibrations of the glass with PET-MAD, 6 runs (100 atoms): 1,601 to 2,308 s each on 4 vCPUs (AMD EPYC).", "r²SCAN relaxation of the glass in our DFT code, 6 runs (100 atoms): 247 to 992 s each on 16 vCPUs (Intel Xeon).", "levels of the glass in our DFT code, once with HSE06 and twice with dielectric-dependent PBE0, 6 runs (100 atoms): 444 to 2,434 s each on 16 vCPUs (AMD EPYC, Intel Xeon).", "melt and quench of the insulator on the channel with PET-MAD, 10 runs (229 atoms): 585 to 1,123 s each on 16 vCPUs (AMD EPYC, Intel Xeon).", "r²SCAN relaxation of the stack in our DFT code, 10 runs (229 atoms): 126 to 320 s each on 16 vCPUs (AMD EPYC, Intel Xeon)."]}